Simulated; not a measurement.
{"formula": "C8H10CuNS", "space_group": "R3", "property": "Bader charges", "method": {"name": "r²SCAN+rVV10, with Bader's analysis of the density", "program": "our DFT code", "known_error": "In our tests on over 100 crystals, our DFT code's and VASP's mean charges of an element differed by 0.01 e in the median, and by about 0.3 e at most, in perchlorates, where our DFT code's match a calculation with all the electrons."}, "notes": ["Sites are numbered by element in the order of the structure's list, and are given only where an element's atoms differ by 0.05 e or more.", "A Bader charge is not an oxidation state: in a salt it's usually smaller, and in an alloy it also counts how the atoms share the space.", "Our own script averages the atoms' charges, and gives any maximum of the density on a bond between two like atoms of a non-metal or metalloid to those atoms.", "The remaining notes are on the crystal's structure and ground state.", "r²SCAN+rVV10 puts Cu's and Ag's filled d levels too high, so such a compound's gap is typically 0.6 to 1.1 eV too narrow, and can close."], "values": {"mean_charges_e": {"N": -1.09, "H": 0.04, "Cu": 0.46, "C": 0.07, "S": -0.35}, "charges_of_unlike_sites_e": {"C1": -0.04, "C2": -0.05, "C3": 0.3, "C4": 0.3, "C5": -0.03, "C6": -0.05, "C7": 0.3, "C8": -0.16}, "mean_basin_volumes_Å3": {"N": 8.9, "H": 6.7, "Cu": 15.9, "C": 10.3, "S": 26.6}}, "structure": {"cell": {"a": 18.023, "c": 6.561}, "sites": [["N", "9b", 0.0087, 0.158, -0.0009], ["H", "9b", -0.005, 0.0695, 0.7726], ["H", "9b", 0.017, 0.7533, 0.6503], ["H", "9b", 0.0366, 0.1751, 0.6788], ["H", "9b", 0.0421, 0.266, 0.1823], ["H", "9b", 0.0589, 0.5498, 0.0468], ["H", "9b", 0.0441, 0.4356, 0.5826], ["H", "9b", 0.0469, 0.8973, 0.8285], ["H", "9b", 0.0669, 0.5295, 0.719], ["H", "9b", 0.0667, 0.6928, 0.922], ["H", "9b", 0.1276, 0.3947, 0.3821], ["Cu", "9b", 0.0284, 0.0934, 0.2496], ["C", "9b", 0.0106, 0.5277, 0.165], ["C", "9b", 0.0166, 0.5842, 0.3171], ["C", "9b", 0.0372, 0.1369, 0.808], ["C", "9b", 0.0627, 0.2506, 0.0398], ["C", "9b", 0.1103, 0.7322, 0.8029], ["C", "9b", 0.1665, 0.3897, 0.5016], ["C", "9b", 0.1982, 0.4506, 0.657], ["C", "9b", 0.1951, 0.7499, 0.8094], ["S", "9b", 0.1487, 0.1046, 0.3504]], "relaxed_in": "r²SCAN+rVV10", "starting_structure": "a measured one from the Crystallography Open Database"}, "ground_state": {"method": "r²SCAN+rVV10", "program": "our DFT code", "energy_above_hull_meV_per_atom": 170, "magnetic_order": "none"}, "notes_on_the_results": {"notes": ["The basins leave out 2% of the cell, where the density is under 0.001 electrons per bohr³.", "The remaining notes are on the crystal's structure and ground state.", "Its volume ends 6% smaller than in the measured structure from which it began. The calculation leaves out thermal and zero-point expansion."]}, "run_times": {"this_property": ["Our DFT code, r²SCAN+rVV10 single point with Bader charges (63 atoms, 56 k-points): 47 s on 16 vCPUs (Intel Xeon)."]}}